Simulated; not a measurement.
{"formula": "BaCdGe", "space_group": "P6_3/mmc", "property": "orbital make-up of the electronic states", "method": {"name": "r²SCAN, with Löwdin's projections of the states", "program": "our DFT code", "known_error": "In our tests on 61 crystals, our DFT code and VASP agreed within 0.05 eV on a centre and 1 point on a share nine times in ten, but another choice of orbitals often changes a share by 10 to 60% of itself, and typically moves a centre by 0.1 eV, or by 0.3 for an early metal's d and 0.7 for a metal's p."}, "notes": ["Our DFT code projects the states on free atoms' orbitals, made orthogonal by Löwdin's method, and our own script averages over energy, so counts and shares are approximate.", "A shell's centre is the mean energy of the middle 80% of its filled states, over all its element's atoms, and its marks are the means around their 10% and 90% points. Its count includes its share of the bonds, so a formally empty shell has one too.", "In our tests against measurement (in arXiv:1505.05245 and arXiv:2007.11150), r²SCAN put the d states of Zn and Cd 1.6 to 3.2 eV too high.", "Energies are from the Fermi level, and states are counted down to −17 eV. A shell may have gaps between its marks, so its centre is a mean and needn't be a level. Weight in a distant band can pull a mark far out, and the centre too.", "Densities of states are of both spins, and are converged to about 5%, except beside narrow peaks and in dips. Those at the Fermi level are averaged over about 0.1 eV, so beside a steep edge they take in its tail.", "The rest of the states lies in shells that aren't named, such as most elements' outer s, or in no orbital, as between the atoms. Most metals' empty p shells aren't projected on, so their neighbours' counts and shares take in part of that weight.", "The empty d shell of Ba is projected on for the shares, and not for the counts.", "The d shell of Ba is wide enough to take in part of the neighbours' states, so its weight at the Fermi level can be too high.", "These states are calculated without spin–orbit coupling, which would split Ba 5p."], "caution": "The crystal's structure or ground state is in some doubt; see the notes after the results.", "structure": {"cell": {"a": 4.696, "c": 9.612}, "sites": [["Ba", "2a", 0, 0, 0], ["Cd", "2c", "1/3", "2/3", 0.25], ["Ge", "2d", "1/3", "2/3", 0.75]], "relaxed_in": "r²SCAN", "starting_structure": "a measured one from the Crystallography Open Database"}, "values": {"filled_shells": {"Ba 5p": {"electrons_per_atom": 6.0, "centre_eV": -14.04, "lower_mark_eV": -14.2, "upper_mark_eV": -13.9}, "Cd 4d": {"electrons_per_atom": 10.0, "centre_eV": -9.36, "lower_mark_eV": -9.7, "upper_mark_eV": -9.0}, "Ge 4s": {"electrons_per_atom": 1.7, "centre_eV": -8.11, "lower_mark_eV": -9.8, "upper_mark_eV": -5.0}, "Ge 4p": {"electrons_per_atom": 4.2, "centre_eV": -1.76, "lower_mark_eV": -4.7, "upper_mark_eV": -0.8}}, "states_at_the_fermi_level_per_eV_per_atom": 0.09, "mean_states_per_eV_per_atom_in_ranges_from_the_fermi_level": {"−1.5 to 0 eV": 0.58, "−0.3 to 0 eV": 0.054, "0 to 0.3 eV": 0.23, "0 to 1.5 eV": 0.46}, "shares_at_the_fermi_level_percent": {"Ba 5d": 60, "Ge 4p": 24, "Cd 4d": 1, "the rest": 16}, "states_at_the_fermi_level_per_eV_per_atom_of_its_element": {"Ba 5d": 0.16, "Cd 4d": 0.002, "Ge 4s": 0.0, "Ge 4p": 0.064}}, "ground_state": {"method": "r²SCAN", "program": "our DFT code", "energy_above_hull_meV_per_atom": 0, "magnetic_order": "none"}, "notes_on_the_results": {"notes": ["Within 1.5 eV of the Fermi level the density of states, per eV and atom and averaged over about 0.1 eV, is highest (1.63) at −0.85 eV. It stays above half of that from −1.13 to −0.73 eV. Within 1.5 eV of the Fermi level it is lowest (0.050) at −0.15 eV.", "The remaining notes are on the crystal's structure and ground state.", "Only estimates put some other structures of this formula higher, so one may still be lower. They rest partly on a stored DFT result in our DFT code's r²SCAN+rVV10, shifted by a fit to the scale of our DFT code's r²SCAN, and partly on a structure that a learned potential relaxed, and DFT didn't."]}, "run_times": {"this_property": ["Our DFT code, r²SCAN single point with density of states, 2 runs (6 atoms, 324 k-points, 1,792-point k-mesh for the density of states): 25 to 28 s each on 4 vCPUs (AMD EPYC).", "Of these, the runs added for the analysis of the shells (methods run: r²SCAN) used 1.9 vCPU-minutes.", "Of these, the runs added for the analysis of the Fermi level (methods run: r²SCAN) used 1.7 vCPU-minutes.", "A calculation may also rest on runs that weren't added for it."]}}